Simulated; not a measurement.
{"formula": "Sr3Mn2NbO9", "space_group": "P-3m1", "property": "infrared spectrum", "method": {"name": "r²SCAN+U (U = 1.7 eV on Mn), from the harmonic vibrations at Γ and the Born charges, with those charges from Berry phases, and with the electronic permittivity in HSE06", "program": "dft", "known_error": "In our tests of r²SCAN on 200 measured infrared and Raman lines of 41 crystals, half of the frequencies were within 1.6% and nine in ten within 7%, soft ones worst, but no intensity was compared with a measurement; none of those tests was on a magnet."}, "notes": ["In our tests HSE06's electronic permittivity was 5% below the measured one in MnO, and 7 to 25% below PBEsol+U's in four oxides.", "By symmetry, the optical modes are 4A1g + 5Eg, seen in Raman spectra alone; 7A2u + 9Eu, seen in infrared spectra alone; and 2A1u + A2g, seen in neither.", "Only a few kinds of bond are examined in naming a mode's motion, so it may also stretch others.", "The magnetic order has less symmetry than the atoms, and the modes are averaged over its domains, so any splitting that it causes is left out.", "The lines are at their harmonic, transverse frequencies. Stability away from Γ wasn't calculated. Intensities are areas, averaged over directions and for a mole of the formula as it's written. A relative one has the largest as 100, and is null where symmetry forbids the line. Brackets give the direction of the field that is absorbed. Only the main shares of the kinetic energy are given.", "The remaining notes are on the crystal's structure and ground state.", "In our tests on oxides, the gap in r²SCAN with a U missed measured ones by 0.5 eV on average, and was about as often too wide as too narrow.", "r²SCAN+U can choose the wrong magnetic order, or give one to a crystal that really has none."], "caution": "Some of these results are doubtful; see the notes after them.", "values": {"infrared_active_lines": 16, "strongest_line_cm-1": 567, "its_intensity_km_per_mol": 6204, "total_intensity_km_per_mol": 25905, "highest_polar_longitudinal_frequency_cm-1": 789, "lines": [{"frequency_cm-1": 119, "symmetry": "Eg", "relative_intensity": null, "raman_active": true, "kinetic_energy": "Sr 51%, O 44%"}, {"frequency_cm-1": 119, "symmetry": "Eu (⊥ c)", "relative_intensity": 0, "raman_active": false, "kinetic_energy": "Sr 85%"}, {"frequency_cm-1": 121, "symmetry": "A2u (∥ c)", "relative_intensity": 0, "raman_active": false, "kinetic_energy": "Sr 92%"}, {"frequency_cm-1": 122, "symmetry": "A1g", "relative_intensity": null, "raman_active": true, "kinetic_energy": "Sr 97%"}, {"frequency_cm-1": 125, "symmetry": "A1u", "relative_intensity": null, "raman_active": false, "kinetic_energy": "O 100%"}, {"frequency_cm-1": 135, "symmetry": "Eu (⊥ c)", "relative_intensity": 12, "raman_active": false, "kinetic_energy": "O 57%, Sr 35%"}, {"frequency_cm-1": 141, "symmetry": "Eg", "relative_intensity": null, "raman_active": true, "kinetic_energy": "O 51%, Sr 48%"}, {"frequency_cm-1": 141, "symmetry": "A2g", "relative_intensity": null, "raman_active": false, "kinetic_energy": "O 100%"}, {"frequency_cm-1": 146, "symmetry": "A2u (∥ c)", "relative_intensity": 13, "raman_active": false, "kinetic_energy": "Sr 57%, O 27%"}, {"frequency_cm-1": 151, "symmetry": "Eu (⊥ c)", "relative_intensity": 9, "raman_active": false, "kinetic_energy": "O 51%, Sr 33%, Mn 16%"}, {"frequency_cm-1": 269, "symmetry": "A1u", "relative_intensity": null, "raman_active": false, "kinetic_energy": "O 100%"}, {"frequency_cm-1": 273, "symmetry": "Eu (⊥ c)", "relative_intensity": 0, "raman_active": false, "kinetic_energy": "O 99%"}, {"frequency_cm-1": 294, "symmetry": "Eu (⊥ c)", "relative_intensity": 92, "raman_active": false, "kinetic_energy": "Nb 48%, O 46%"}, {"frequency_cm-1": 295, "symmetry": "A2u (∥ c)", "relative_intensity": 19, "raman_active": false, "kinetic_energy": "Nb 51%, O 43%"}, {"frequency_cm-1": 314, "symmetry": "A2u (∥ c)", "relative_intensity": 48, "raman_active": false, "kinetic_energy": "Mn 54%, O 44%"}, {"frequency_cm-1": 336, "symmetry": "Eu (⊥ c)", "relative_intensity": 30, "raman_active": false, "kinetic_energy": "Mn 49%, O 38%"}, {"frequency_cm-1": 340, "symmetry": "A1g", "relative_intensity": null, "raman_active": true, "kinetic_energy": "Mn 77%, O 21%"}, {"frequency_cm-1": 358, "symmetry": "Eg", "relative_intensity": null, "raman_active": true, "kinetic_energy": "Mn 82%, O 17%"}, {"frequency_cm-1": 391, "symmetry": "Eu (⊥ c)", "relative_intensity": 0, "raman_active": false, "kinetic_energy": "O 86%"}, {"frequency_cm-1": 417, "symmetry": "Eg", "relative_intensity": null, "raman_active": true, "kinetic_energy": "O 88%"}, {"frequency_cm-1": 425, "symmetry": "A2u (∥ c)", "relative_intensity": 24, "raman_active": false, "kinetic_energy": "O 79%", "motion": "stretches Mn–O"}, {"frequency_cm-1": 442, "symmetry": "A2u (∥ c)", "relative_intensity": 0, "raman_active": false, "kinetic_energy": "O 86%"}, {"frequency_cm-1": 453, "symmetry": "A1g", "relative_intensity": null, "raman_active": true, "kinetic_energy": "O 81%, Mn 18%"}, {"frequency_cm-1": 485, "symmetry": "Eu (⊥ c)", "relative_intensity": 2, "raman_active": false, "kinetic_energy": "O 93%", "motion": "stretches Mn–O"}, {"frequency_cm-1": 567, "symmetry": "Eu (⊥ c)", "relative_intensity": 100, "raman_active": false, "kinetic_energy": "O 98%", "motion": "stretches Mn–O and Nb–O"}, {"frequency_cm-1": 577, "symmetry": "A2u (∥ c)", "relative_intensity": 67, "raman_active": false, "kinetic_energy": "O 97%", "motion": "stretches Mn–O and Nb–O"}, {"frequency_cm-1": 593, "symmetry": "Eg", "relative_intensity": null, "raman_active": true, "kinetic_energy": "O 100%", "motion": "stretches Nb–O and Mn–O"}, {"frequency_cm-1": 843, "symmetry": "A1g", "relative_intensity": null, "raman_active": true, "kinetic_energy": "O 98%", "motion": "stretches Mn–O and Nb–O"}]}, "structure": {"cell": {"a": 5.526, "c": 6.791}, "sites": [["Sr", "1a", 0, 0, 0], ["Sr", "2d", "1/3", "2/3", 0.3204], ["Mn", "2d", "1/3", "2/3", 0.8411], ["Nb", "1b", 0, 0, 0.5], ["O", "3e", 0.5, 0, 0], ["O", "6i", 0.1678, 0.8322, 0.6684]], "relaxed_in": "r²SCAN+U (U = 1.7 eV on Mn)", "starting_structure": "a calculated one from the Alexandria database"}, "ground_state": {"method": "r²SCAN+U", "program": "dft", "energy_above_hull_meV_per_atom": 0, "magnetic_order": "antiferromagnetic"}, "notes_on_the_results": {"notes": ["The second strongest line, at 294 cm⁻¹, is 92% as strong as the strongest, so a small error could make them change places.", "The Born charges, as means over directions and each element's atoms, are 2.54 for Sr, 4.19 for Mn, 8.99 for Nb and −2.78 for O. A line's dipole needn't follow from the mean Born charges, since their principal values run from −6.76 to −0.58 for O.", "The remaining notes are on the crystal's structure and ground state.", "In its magnetic order, a distortion strains the crystal by up to 2.5% and shifts atoms by up to 0.06 Å, which is averaged out in the structure that is given."]}, "run_times": {"this_property": ["r²SCAN+U finite-difference Γ-point phonons with their ground state (30 atoms, 120 k-points, spin-polarised): 21 min on 16 vCPUs (AMD EPYC).", "r²SCAN+U single point with Berry-phase polarisation, 28 runs (30 atoms, 168 k-points, spin-polarised): 27 s to 2.0 min each on 16 vCPUs (AMD EPYC), summing to 40 min.", "HSE06 single point (30 atoms, 24 k-points, spin-polarised): 55 s on 16 vCPUs (AMD EPYC).", "HSE06 DFPT permittivity and Born charges with their ground state (30 atoms, 24 k-points, further k-points of its own for the field's response, spin-polarised): 57 min on 32 vCPUs (AMD EPYC).", "Together these used 47 vCPU-hours."]}}